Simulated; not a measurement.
{"formula": "Pd4Ge3Si", "space_group": "Pm", "property": "band gap", "method": {"name": "HSE06, without phonons or spin–orbit coupling", "program": "dft", "known_error": "In our tests HSE06 closed several narrow gaps, of up to 0.3 eV, and an optical one of 0.75 eV. A zero can also be false where the real crystal has a lower symmetry."}, "values": {"band_gap_eV": 0.0}, "structure": {"cell": {"a": 5.725, "b": 3.536, "c": 6.244, "beta": 90.06}, "sites": [["Pd", "1a", 0, 0, 0], ["Pd", "1a", 0.4842, 0, 0.1139], ["Pd", "1b", 0.0018, 0.5, 0.6057], ["Pd", "1b", 0.4942, 0.5, 0.4849], ["Ge", "1a", 0.3143, 0, 0.7228], ["Ge", "1a", 0.8132, 0, 0.3759], ["Ge", "1b", 0.6813, 0.5, 0.8787], ["Si", "1b", 0.1816, 0.5, 0.2245]], "relaxed_in": "r²SCAN", "starting_structure": "a calculated one from the Open Quantum Materials Database"}, "ground_state": {"method": "r²SCAN", "program": "dft", "energy_above_hull_meV_per_atom": 30, "band_gap_eV": 0.0, "magnetic_order": "none"}, "run_times": {"this_property": ["HSE06 single point with band energies (8 atoms, 128 k-points, bands at 7 k-points): 33 s on 16 vCPUs (AMD EPYC)."]}}